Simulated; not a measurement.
{"formula": "C6H14Cl2Na2O9S2", "space_group": "C2/c", "property": "electric field gradients and quadrupole couplings", "method": {"name": "r²SCAN+rVV10", "program": "dft", "known_error": "In our tests on 74 crystals, 83 quadrupole couplings of various elements lay typically 10% from the measured ones, and within 25% four times in five, though small ones can be far off."}, "notes": ["The gradients are for atoms at rest. Vzz is the tensor's principal value of largest size. A coupling is the size of eQVzz/h, for the isotope's tabulated quadrupole moment Q (Stone, IAEA, INDC(NDS)-0833, 2021). A site's number counts its element's sites in the structure's order.", "Our tests had no ²H. Where water or a CH₃, NH₃ or NH₄ group turns, a measured coupling is an average, and can be far smaller.", "The remaining notes are on the crystal's structure and ground state.", "The gap in r²SCAN+rVV10 is typically 20 to 30% too narrow, by our tests."], "caution": "Some of these results are doubtful; see the notes after them.", "structure": {"cell": {"a": 27.494, "b": 5.268, "c": 10.457, "beta": 102.4}, "sites": [["Na", "8f", 0.0448, 0.1097, 0.1296], ["H", "8f", 0.02, 0.2471, 0.8136], ["H", "8f", 0.0964, 0.3221, 0.742], ["H", "8f", 0.1274, 0.0344, 0.4667], ["H", "8f", 0.1609, 0.4436, 0.6772], ["H", "8f", 0.1601, 0.3209, 0.4536], ["H", "8f", 0.1822, 0.1243, 0.1729], ["H", "8f", 0.2226, 0.114, 0.6337], ["C", "8f", 0.1327, 0.2308, 0.5007], ["C", "8f", 0.1497, 0.2478, 0.6501], ["C", "8f", 0.194, 0.0727, 0.6883], ["O", "4e", 0, 0.8648, 0.25], ["O", "8f", 0.036, 0.2339, 0.4745], ["O", "8f", 0.0705, 0.3995, 0.2955], ["O", "8f", 0.0795, 0.3573, 0.9948], ["O", "8f", 0.1125, 0.17, 0.7161], ["S", "8f", 0.0752, 0.3874, 0.4385], ["Cl", "8f", 0.2231, 0.1032, 0.8592]], "relaxed_in": "r²SCAN+rVV10", "starting_structure": "a measured one from the Crystallography Open Database"}, "values": {"sites": {"Na": {"Vzz_1e21_V_per_m2": -0.52, "asymmetry": 0.05, "isotope": "23Na", "quadrupole_coupling_size_MHz": 1.3, "highest_NQR_line_MHz": 0.651}, "H1": {"Vzz_1e21_V_per_m2": 4.18, "asymmetry": 0.1, "isotope": "2H", "quadrupole_coupling_size_MHz": 0.289, "highest_NQR_line_MHz": 0.224}, "H2": {"Vzz_1e21_V_per_m2": 3.36, "asymmetry": 0.17, "isotope": "2H", "quadrupole_coupling_size_MHz": 0.232, "highest_NQR_line_MHz": 0.184}, "H3": {"Vzz_1e21_V_per_m2": 2.61, "asymmetry": 0.05, "isotope": "2H", "quadrupole_coupling_size_MHz": 0.181, "highest_NQR_line_MHz": 0.138}, "H4": {"Vzz_1e21_V_per_m2": 2.64, "asymmetry": 0.06, "isotope": "2H", "quadrupole_coupling_size_MHz": 0.182, "highest_NQR_line_MHz": 0.139}, "H5": {"Vzz_1e21_V_per_m2": 2.73, "asymmetry": 0.04, "isotope": "2H", "quadrupole_coupling_size_MHz": 0.189, "highest_NQR_line_MHz": 0.144}, "H6": {"Vzz_1e21_V_per_m2": 2.76, "asymmetry": 0.07, "isotope": "2H", "quadrupole_coupling_size_MHz": 0.191, "highest_NQR_line_MHz": 0.146}, "H7": {"Vzz_1e21_V_per_m2": 2.75, "asymmetry": 0.07, "isotope": "2H", "quadrupole_coupling_size_MHz": 0.19, "highest_NQR_line_MHz": 0.146}, "C1": {"Vzz_1e21_V_per_m2": 1.7, "asymmetry": 0.48}, "C2": {"Vzz_1e21_V_per_m2": 2.9, "asymmetry": 0.43}, "C3": {"Vzz_1e21_V_per_m2": 4.83, "asymmetry": 0.14}, "O1": {"Vzz_1e21_V_per_m2": -15.2, "asymmetry": 0.82, "isotope": "17O", "quadrupole_coupling_size_MHz": 9.4, "highest_NQR_line_MHz": 2.56}, "O2": {"Vzz_1e21_V_per_m2": 12.6, "asymmetry": 0.12, "isotope": "17O", "quadrupole_coupling_size_MHz": 7.79, "highest_NQR_line_MHz": 2.33}, "O3": {"Vzz_1e21_V_per_m2": 12.5, "asymmetry": 0.09, "isotope": "17O", "quadrupole_coupling_size_MHz": 7.71, "highest_NQR_line_MHz": 2.31}, "O4": {"Vzz_1e21_V_per_m2": 12.1, "asymmetry": 0.19, "isotope": "17O", "quadrupole_coupling_size_MHz": 7.51, "highest_NQR_line_MHz": 2.24}, "O5": {"Vzz_1e21_V_per_m2": -16.5, "asymmetry": 0.97, "isotope": "17O", "quadrupole_coupling_size_MHz": 10.2, "highest_NQR_line_MHz": 2.71}, "S": {"Vzz_1e21_V_per_m2": -1.81, "asymmetry": 0.43, "isotope": "33S", "quadrupole_coupling_size_MHz": 3.03, "highest_NQR_line_MHz": 1.56}, "Cl": {"Vzz_1e21_V_per_m2": 34.4, "asymmetry": 0.07, "Vzz_axis": "towards a neighbouring C", "isotope": "35Cl", "quadrupole_coupling_size_MHz": 67.9, "highest_NQR_line_MHz": 34.0}}}, "ground_state": {"method": "r²SCAN+rVV10", "program": "dft", "energy_above_hull_meV_per_atom": 166, "magnetic_order": "none"}, "notes_on_the_results": {"notes": ["Among the atoms of Cl, Vzz lies along 2 different directions.", "By Löwdin's projections, Cl's p orbital along the axis of Vzz holds 1.30 electrons, and the two across it 1.96 each on average. These counts move charge from anions to cations, so they compare only between sites with like neighbours, and to about 0.03 electron. In our tests such counts followed large changes of a gradient, but not always those of about 10%.", "Where the asymmetry is near 1, Vzz's sign and axis say little.", "The remaining notes are on the crystal's structure and ground state.", "Its volume ends 6% smaller than in the measured structure from which it began. The calculation leaves out thermal and zero-point expansion."]}, "run_times": {"this_property": ["r²SCAN+rVV10 single point with electric field gradients (70 atoms, 60 k-points): 28 s on 16 vCPUs (AMD EPYC).", "r²SCAN+rVV10 single point (70 atoms, 60 k-points): 41 s on 16 vCPUs (AMD EPYC).", "Together these used 18 vCPU-minutes."]}}